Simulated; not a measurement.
{"step": "AlF2I* → AlF2* + I*", "face": "NiAl(100)", "about": "Part of a network of reactions for the thermal atomic layer deposition of NiAl on itself. The slab was cut from the crystal at rev-vdW-DF2's lattice (a = 2.881 Å), and is 8.6 Å thick, with its lowest 57% of atoms held and Al outermost. In rev-vdW-DF2 its surface energy is 26% above that of the lowest face that was tried, (110), at chemical potentials midway between those of the film's equilibria with its two neighbouring solids. In rev-vdW-DF2's tests of this slab with Cl, CO and an adatom, a finer k-mesh than the energies' moved an energy of adsorption by up to 0.02 eV (1.4%), a wider cell (where the site was the same) by 0.007 eV (0.4%), and more held layers by 0.03 eV (1.9%), where the percentages are of those energies' mean size.", "method": "Plane-wave PAW DFT in our DFT code. rev-vdW-DF2 made the structures and vibrations, from starts that learned potentials proposed, and r²SCAN+rVV10, optB88-vdW and RPBE are single points on those structures. optB88-vdW is close kin to rev-vdW-DF2, so their agreement shows little, and RPBE has no dispersion, so it binds large fragments too weakly. A star marks what is adsorbed. Each fragment is alone in its cell on a clean face, where a film that grows is crowded and rough. Energies are electronic, with no zero-point energy unless they say so. The slab is Al48Ni36, with its lowest 48 atoms held, in a cell of 1.00 nm² by 27.5 Å, with a dipole correction. Its k-mesh is 2×2 shifted for structures and 3×3 shifted for energies, which are extrapolated from a Gaussian smearing of 0.2 eV. Each energy had a search for lower electronic states. rev-vdW-DF2's also tested for a magnet, and the other methods have spin only where it found one. Wavenumbers are with the slab held still, so by the reduced mass the stretch of a bond to one of its atoms is too low, by up to about half where that atom is much the lighter. Reactants and products are each at their lowest found, and apart, from runs that aren't among those timed here. Free molecules and solids were relaxed in rev-vdW-DF2 too, in cells and meshes of their own, and each method has one cutoff for them and the slab. Atoms count as bonded within 1.22 times the sum of their covalent radii plus 0.1 Å, and hollows of different stacking aren't told apart.", "search": "The learned potential PET-MAD began 18 scans and 40 guesses with the bonds half made, and refined the lowest, which it also tried at 24 other places. Another learned potential climbed from 32 copies of the lowest tops. DFT tried 3 of the lowest paths, and a lower one may exist. Moves between sites and conformers are taken to be faster than the step. One calculator jumped between all these structures, which is the likely cause of any warning on its trajectory's energy.", "known_errors": ["Against 15 barriers of small molecules on Ru, Rh, Ir and NiAl, derived from measurements (three are those of functionals that match molecular beams, one of them RPBE), the mean absolute error was 0.41 eV (46% of the mean size) in rev-vdW-DF2, 0.50 (55%) in r²SCAN+rVV10, 0.35 (39%) in optB88-vdW and 0.16 (18%) in RPBE. On average rev-vdW-DF2 put the 7 from the gas 0.56 eV (77%) too low, the 5 splittings on the surface 0.29 eV (31%) too low and the 3 recombinations 0.28 eV (22%) too high. In rev-vdW-DF2, 29 differences between them of over 0.2 eV (0.87 on average) were 58% off, and 86% had the right sign. So rev-vdW-DF2 missed our pass mark (0.2 eV and 25%, with differences under 50% off and 85% right in sign). RPBE met it. Trends between faces are barely tested. No measured case had a halogen, a precursor or a large ligand, or was on Mo or a silicide.", "In all 26 whole reactions that were checked against tabulated enthalpies (of metal halides, carbonyls and RuO₄), all four methods put the way from the gaseous precursor to the film too far uphill, by a mean 1.6 to 1.9 eV a molecule (47% to 57% of the mean size). Their spread doesn't show this error, and how it's shared among the steps is unknown.", "A random 162 steps were searched again on PET-MAD alone, about three times as hard and from another seed. In rev-vdW-DF2 its top was over 0.1 eV lower (about 14% of a typical barrier) in 24, and that much higher in 11. Only 10 of the lower ones were converged saddles that lead to the products, and those were at most 0.5 eV lower.", "As a test of the program alone, VASP made r²SCAN+rVV10 single points on the same structures for 1099 steps of smaller fragments without spin. Its barriers differed from our DFT code's by a mean 0.004 eV (0.6% of their mean size), and by at most 0.03."], "outcome": "The top is a saddle that was converged on DFT's forces, with a negative curvature along its mode. DFT relaxations from its two sides gave the structures before and after it. Those could stop at 0.05 eV/Å, so either may be a shelf and no true minimum.", "top_above_the_reactants_eV": {"rev-vdW-DF2": 0.14, "r²SCAN+rVV10": 0.14, "optB88-vdW": 0.16, "RPBE": 0.18, "range": "0.04 eV, 26% of their mean size (0.02 eV without RPBE)"}, "top_above_the_free_molecule_eV": {"rev-vdW-DF2": -2.77, "r²SCAN+rVV10": -3.02, "optB88-vdW": -2.81, "RPBE": -1.94, "range": "1.08 eV, 41% of their mean size (0.25 eV without RPBE)", "signs": "agree"}, "reaction_energy_eV": {"rev-vdW-DF2": -0.1, "r²SCAN+rVV10": -0.12, "optB88-vdW": -0.07, "RPBE": -0.15, "range": "0.08 eV, 73% of their mean size (0.05 eV without RPBE)", "signs": "agree"}, "rates": {"about": "By transition-state theory, at kT/h over the highest in free energy of the top and the two sides, with no tunnelling, diffusion or count of equivalent paths. Where two fragments meet, a constant is per site, and is to be multiplied by both coverages. The adsorbate's atoms vibrate harmonically on a rigid slab, with imaginary modes and those under 50 cm⁻¹ raised to that, which understates the entropy of what is loosely bound.", "°C": [200, 300, 400], "forward": {"rev-vdW-DF2_zero_point_change_to_the_top_eV": -0.01, "rev-vdW-DF2_prefactor_over_the_top_at_300_°C_per_s": "4.9e+12", "log10_rate_constant_per_s": {"rev-vdW-DF2": [11.3, 11.6, 11.8], "r²SCAN+rVV10": [11.4, 11.6, 11.8], "optB88-vdW": [11.1, 11.4, 11.6], "RPBE": [10.9, 11.2, 11.4], "range": [0.5, 0.4, 0.4], "range_without_RPBE": [0.3, 0.2, 0.2]}}, "backward": {"rev-vdW-DF2_zero_point_change_to_the_top_eV": 0.0, "rev-vdW-DF2_prefactor_over_the_top_at_300_°C_per_s": "2.2e+12", "log10_rate_constant_per_s": {"rev-vdW-DF2": [9.8, 10.3, 10.6], "r²SCAN+rVV10": [9.6, 10.1, 10.4], "optB88-vdW": [9.9, 10.3, 10.6], "RPBE": [8.8, 9.4, 9.9], "range": [1.1, 0.9, 0.7], "range_without_RPBE": [0.3, 0.2, 0.2]}}, "from_the_gas": {"about": "Of an ideal gas that is trapped at every collision, and then either leaves or takes this step, on 15 sites a nm².", "collisions_per_site_and_s_at_10_Pa": [5800.0, 5300.0, 4900.0], "log10_chance_per_collision": {"rev-vdW-DF2": [0.0, 0.0, 0.0], "r²SCAN+rVV10": [0.0, 0.0, 0.0], "optB88-vdW": [0.0, 0.0, 0.0], "RPBE": [0.0, 0.0, 0.0], "range": [0.0, 0.0, 0.0], "range_without_RPBE": [0.0, 0.0, 0.0]}}}, "in_rev-vdW-DF2": {"apart": {"AlF2I*": "Al to 2 Al; F to 1 Al; I to 1 Al", "AlF2*": "Al to 4 Al; F to 1 Al", "I*": "I to 2 Al"}, "along_the_path": {"before": {"eV_against_the_top_on_the_structures_mesh": -0.13, "parting_Al1–I4_Å": 2.78, "bonded": "Al to 2 Al; F to 1 Al; I to 1 Al"}, "top": {"eV_against_the_top_on_the_structures_mesh": 0.0, "parting_Al1–I4_Å": 3.41, "bonded": "Al to 2 Al; F to 1 Al; I to 2 Al"}, "after": {"eV_against_the_top_on_the_structures_mesh": -0.15, "parting_Al1–I4_Å": 4.29, "bonded": "Al to 4 Al; F to 1 Al; I to 2 Al"}}, "at_the_top": {"bonds_to_the_slab_Å": {"Al1–Al(s)": [2.52, 3.02], "F3–Al(s)": [1.86], "I4–Al(s)": [2.8, 2.88]}, "own_bonds_Å": {"Al1–F2": 1.66, "Al1–F3": 1.84}, "bader_charge_e": -1.49, "bader_charges_e": {"Al1": 1.06, "F2": -0.88, "F3": -0.97, "I4": -0.69}, "work_function_eV": {"clean": 4.22, "with_it": 4.78}, "largest_move_of_a_slab_atom_Å": 0.11, "wavenumbers_cm-1": "75i 37 49 79 90 109 155 163 216 374 449 814", "structure_Å": "Al1 0.00 0.00 2.26; F2 -0.31 0.20 3.88; F3 1.20 1.33 1.82; I4 3.04 -1.53 2.45; Al(s) 1.45 1.35 -0.02; Al(s) -0.16 -1.09 -0.01; Al(s) 2.29 -2.63 -0.02; Al(s) 3.88 -0.29 -0.01"}}, "notes": ["No barrier was sought between the gas and its adsorbed state."], "run_times": ["a search for a fragment's poses with the learned potential PET-MAD (88 atoms): 412 s on 16 vCPUs (Intel Xeon).", "a search for a step's saddles with the learned potential PET-MAD (88 atoms): 331 s on 16 vCPUs (AMD EPYC).", "rev-vdW-DF2 search for a saddle and its ends in our DFT code, with the learned potential PET-MAD choosing the steps (88 atoms): 665 s on 16 vCPUs (Intel Xeon).", "rev-vdW-DF2 relaxation of a slab in our DFT code (84 atoms): 53 s on 16 vCPUs (Intel Xeon).", "rev-vdW-DF2 single point on a slab in our DFT code, with a search for lower electronic states, 3 runs (84 to 88 atoms): 37 to 827 s each on 16 vCPUs (AMD EPYC, Intel Xeon).", "r²SCAN+rVV10 single point on a slab in our DFT code, with a search for lower electronic states, 2 runs (84 to 88 atoms): 130 to 188 s each on 16 vCPUs (AMD EPYC).", "optB88-vdW single point on a slab in our DFT code, with a search for lower electronic states, 2 runs (84 to 88 atoms): 41 to 73 s each on 16 vCPUs (AMD EPYC, Intel Xeon).", "RPBE single point on a slab in our DFT code, with a search for lower electronic states, 2 runs (84 to 88 atoms): 44 to 46 s each on 16 vCPUs (AMD EPYC, Intel Xeon).", "searches for saddles and their ends with a learned potential, and not DFT (88 atoms): 18 s on one shared H100.", "rev-vdW-DF2 force constants of an adsorbate by finite differences in our DFT code (88 atoms): 371 s on 16 vCPUs (Intel Xeon)."]}